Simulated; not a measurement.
{"formula": "Ba4YNp3O12", "space_group": "C2/m", "property": "Bader charges", "method": {"name": "r²SCAN+U (U = 1 eV on Np), with Bader's analysis of the density", "program": "our DFT code", "known_error": "In our tests on over 100 crystals, our DFT code's and VASP's mean charges of an element differed by 0.01 e in the median, and by about 0.3 e at most, in perchlorates, where our DFT code's match a calculation with all the electrons."}, "notes": ["Sites are numbered by element in the order of the structure's list, and are given only where an element's atoms differ by 0.05 e or more.", "A Bader charge is not an oxidation state: in a salt it's usually smaller, and in an alloy it also counts how the atoms share the space.", "Our own script averages the atoms' charges, and gives any maximum of the density on a bond between two like atoms of a non-metal or metalloid to those atoms.", "The values leave out spin–orbit coupling.", "The remaining notes are on the crystal's structure and ground state.", "The ground state's moments on neptunium are the spins alone, without the orbital moments that spin–orbit coupling brings. The real moments on neptunium, and their order, may be quite different, or they may vanish.", "With spin–orbit coupling a gap in r²SCAN+U is usually too narrow, so it needn't be nearer the real one than the gap without.", "r²SCAN+U can choose the wrong magnetic order, or give one to a crystal that really has none.", "With a U, an order of the f orbitals can distort a crystal far more than it really does."], "caution": "The crystal's structure or ground state is in some doubt; see the notes after the results.", "structure": {"cell": {"a": 8.696, "b": 12.462, "c": 7.591, "beta": 124.82}, "sites": [["Ba", "2a", 0, 0, 0], ["Ba", "2b", 0, 0.5, 0], ["Ba", "4f", 0.25, 0.25, 0.5], ["Y", "2c", 0, 0, 0.5], ["Np", "2d", 0, 0.5, 0.5], ["Np", "4e", 0.25, 0.25, 0], ["O", "4g", 0, 0.2148, 0], ["O", "4i", 0.2289, 0, 0.434], ["O", "8j", 0.0848, 0.3775, 0.7418], ["O", "8j", 0.1611, 0.1279, 0.7496]], "relaxed_in": "r²SCAN+U (U = 1 eV on Np)", "starting_structure": "a calculated one from the Alexandria database"}, "values": {"mean_charges_e": {"Ba": 1.58, "Y": 2.21, "Np": 2.52, "O": -1.34}, "charges_of_unlike_sites_e": {"Np1": 2.64, "Np2": 2.46, "O1": -1.34, "O2": -1.31, "O3": -1.31, "O4": -1.39}, "mean_basin_volumes_Å3": {"Ba": 24.3, "Y": 12.3, "Np": 15.6, "O": 15.1}}, "ground_state": {"method": "r²SCAN+U", "program": "our DFT code", "energy_above_hull_meV_per_atom": 22, "magnetic_order": "antiferromagnetic"}, "notes_on_the_results": {"notes": ["The remaining notes are on the crystal's structure and ground state.", "The crystal's relaxation began in space group Im-3m with 20 atoms in the primitive cell, and didn't keep that symmetry.", "The ground state's band edges weren't searched for again with spin–orbit coupling, so its gap with that may be too wide."]}, "run_times": {"this_property": ["Our DFT code, r²SCAN+U single point with Bader charges (40 atoms, 54 k-points, spin-polarised): 2.3 min on 16 vCPUs (Intel Xeon)."]}}